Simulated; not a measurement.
{"formula": "CrAsS", "space_group": "Pca2_1", "property": "magnetocrystalline anisotropy and orbital moments", "method": {"name": "r²SCAN with spin–orbit coupling, in the projected form, by second variation, without the spins' canting", "program": "dft", "known_error": "On insulators with first-row d³ or high-spin d⁵ ions in our tests, it missed the measured anisotropy by up to 0.35 meV per magnetic atom. On eight of those in the DFT code, second variation missed by up to 0.13 meV, which was half of that crystal's measured value, and gave the wrong sign for one with a tiny anisotropy. r²SCAN has no unique form for spins that can tilt. On 60 random magnets with small cells, in the DFT code but with older PAW data and coarser k-meshes, the spin–orbit part in its multicollinear form, which we trust less, differed from the projected form's by a median of 21%, and had the other sign for 6."}, "notes": ["The anisotropy is for 0 K, and includes the dipolar energy. We haven't tested the orbital moments against measurements.", "The remaining notes are on the crystal's structure and ground state.", "r²SCAN can choose the wrong magnetic order, or give one to a crystal that really has none."], "caution": "Some of these results are doubtful; see the notes after them.", "values": {"anisotropy_constant_MJ_per_m3": 0.028, "anisotropy_energy_meV_per_magnetic_atom": 0.0091, "easy_axis": "c", "hard_axis": "a", "direction_is_clear_of_the_known_error": false, "spin_magnetisation_T": 0.66, "orbital_moments_μB": {"spins along c": {"Cr": -0.014}, "spins along b": {"Cr": -0.014}}}, "structure": {"cell": {"a": 5.943, "b": 5.96, "c": 5.939}, "sites": [["Cr", "4a", 0.0067, 0.2388, 0], ["As", "4a", 0.1146, 0.6366, 0.111], ["S", "4a", 0.1088, 0.1387, 0.3884]], "relaxed_in": "r²SCAN", "starting_structure": "a guess, made by putting other elements into a known structure and scaling its cell"}, "ground_state": {"method": "r²SCAN", "program": "dft", "energy_above_hull_meV_per_atom": 55, "magnetic_order": "ferromagnetic"}, "notes_on_the_results": {"notes": ["Spin–orbit coupling is added to the collinear state by second variation. In r²SCAN the spin moments within atomic spheres are Cr 2.84, As −0.10, S −0.06 μB. Without spin–orbit coupling, and on a rough k-mesh, the gap is about 1.4 eV.", "The easiest direction comes out as c. Spins along b cost 0.0091 meV per magnetic atom more, and along a, the hardest, 0.0135. The barrier between the first two is K = 0.0278 MJ/m³, to within about 0.0197 from the k-points and their smearing. K is too near its error, so which direction is easier isn't settled.", "In meV per magnetic atom, the energy along b less that along c is made of +0.0084 from spin–orbit coupling in second variation and +0.0007 from the dipolar fields between the atoms (without a sample's shape). Half the change in each element's spin–orbit energy is Cr +0.0056, As +0.0026, S −0.0002. That splits what two elements cause together equally between them, and would add up to the first part if second order were exact.", "Orbital moments are means over a site's atoms, projected on orthogonalised (Löwdin) atomic orbitals, in second variation, and positive where parallel to the atom's spin.", "The anisotropy field 2|K|/M would be 0.105 T and the hardness 0.28, but no field, magnetic hardness or energy product is given as a value, since K's sign isn't settled.", "The dipolar part is summed over the spin density of the run without spin–orbit coupling. It leaves out each atom's field on itself, taking an atom to be all the points that lie nearest to it. With touching spheres as the atoms, it would be +0.0008 meV per magnetic atom, in place of +0.0007.", "In its projected form, r²SCAN sees the spin density only along the direction that is being tested, so a tilt of the spins away from that direction has no exchange field. Symmetry lets the spins cant when they lie along some of these directions. The projected form leaves out the energy of that canting, which can exceed the whole anisotropy, and reverse its sign. Second variation in the multicollinear form, which includes canting but can also give an ion a false anisotropy, above all one of spin ½, would make the whole energy along b less that along c +0.0069 meV per magnetic atom, in place of +0.0091.", "The finest k-mesh has 432 points, with a smearing of 0.05 eV. The directions are compared by their free energies at that smearing. The PAW data and the cutoff, of 528 eV, are the defaults of the DFT code.", "The remaining notes are on the crystal's structure and ground state.", "Without a U, the gap in r²SCAN of a compound with moments on an open d shell can be several times too narrow."]}, "run_times": {"this_property": ["r²SCAN single point (12 atoms, 54 k-points, spin-polarised): 38 s on 4 vCPUs (Intel Xeon).", "NumPy and SciPy, dipolar sum over the spin density: 12 s on 4 vCPUs (Intel Xeon).", "r²SCAN single point with force-theorem magnetic anisotropy, continued from the converged state, 2 runs (12 atoms, 54 k-points, 432-point k-mesh for the non-self-consistent bands, spin-polarised): 4.7 to 6.5 min each on 4 vCPUs (Intel Xeon).", "Together these used 48 vCPU-minutes."]}}